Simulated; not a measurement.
{"formula": "Pr3Si2S8I", "space_group": "C2/c", "property": "phonon spectrum", "method": {"name": "harmonic phonons by finite displacements in r²SCAN", "program": "Our DFT code for the forces and phonopy 4.13 for the interpolation, with our own scripts for the force constants and sums", "known_error": "In our tests of r²SCAN on insulators without moments, the highest optical frequency at Γ, without any longitudinal shift, was typically 1.3% from the measured one (91 crystals) and the entropy at 298 K 1.2% (62), with nine in ten within about 6 and 4%, but one soft polar mode was 30% too low."}, "notes": ["The force constants are from frozen waves at 6 distinct wavevectors, on a superlattice that is at least 15 Å across.", "The LO–TO splitting is from Born charges and ε∞ found by perturbation theory in our DFT code with r²SCAN.", "The optical frequencies at Γ are without the shift of the longitudinal modes.", "The sums over the modes are given whether or not the crystal survives to each temperature, and leave out anharmonicity and thermal expansion.", "The sums also lack the part of the 4f electrons that are held in the core.", "An instability between the calculated wavevectors could be missed, as could a weak one to a uniform strain.", "The Debye temperature is that of a Debye spectrum with the same mean frequency, and can lie far from the usual one, which rests on the sound waves.", "The dispersion's lines are in the reciprocal axes of the conventional cell, and run from Γ up to the wave that doubles the primitive cell. A point with * is interpolated, which is least sure for the lowest branches, and can make a real mode imaginary. At ζ = 0 the longitudinal modes have their shift for that direction.", "Wavevectors q are in the reciprocal axes of the conventional cell.", "Our tests of these vibrations against measurement had no crystal with a partly filled 4f shell in the core.", "The values leave out spin–orbit coupling.", "The remaining notes are on the crystal's structure and ground state.", "Pr is calculated as trivalent, with its 4f electrons held in the core, so their moment and levels are left out. Its PAW file is pslibrary's, regenerated with an added f projector that was set by agreement with VASP.", "The gap in r²SCAN is usually too narrow, but the 4f levels that are left out, above all Pr's and Tb's, can really lie inside a wide gap, and make the real one narrower still.", "The ground state's values with spin–orbit coupling are our DFT code's without it, plus the changes that VASP finds in r²SCAN, since our DFT code can't add it with our PAW files that hold 4f electrons in the core."], "structure": {"cell": {"a": 16.066, "b": 7.902, "c": 10.925, "beta": 97.8}, "sites": [["Pr", "4e", 0, 0.0963, 0.25], ["Pr", "8f", 0.1981, 0.3778, 0.6818], ["Si", "8f", 0.16, 0.0367, 0.0298], ["S", "8f", 0.0688, 0.1524, 0.5441], ["S", "8f", 0.1455, 0.2435, 0.1471], ["S", "8f", 0.1498, 0.0991, 0.8404], ["S", "8f", 0.2189, 0.4309, 0.4149], ["I", "4e", 0, 0.5129, 0.25]], "relaxed_in": "r²SCAN", "starting_structure": "a measured one from the Crystallography Open Database"}, "values": {"has_imaginary_modes": false, "highest_frequency_cm-1": 578, "optical_frequencies_at_gamma_cm-1": [40, 43, 55, 57, 63, 67, 73, 80, 82, 82, 83, 86, 92, 93, 98, 100, 102, 104, 108, 113, 117, 121, 126, 131, 131, 134, 135, 137, 139, 144, 149, 152, 155, 155, 157, 168, 169, 171, 175, 184, 185, 197, 203, 203, 205, 211, 212, 212, 232, 240, 240, 242, 247, 255, 257, 266, 271, 277, 278, 284, 284, 285, 289, 299, 302, 406, 408, 408, 413, 517, 518, 526, 531, 532, 533, 539, 542, 548, 548, 550, 571], "highest_longitudinal_frequency_at_gamma_cm-1": 578, "frequencies_at_zone_boundary_cm-1": {"q = (1, 0, 0)": [32, 35, 38, 43, 47, 58, 66, 68, 68, 77, 79, 79, 80, 81, 87, 87, 96, 99, 99, 104, 105, 107, 111, 114, 119, 127, 131, 132, 132, 134, 140, 144, 145, 148, 149, 152, 156, 166, 169, 175, 181, 181, 185, 187, 191, 194, 201, 202, 203, 211, 214, 232, 233, 237, 249, 249, 264, 265, 266, 268, 276, 283, 285, 286, 287, 292, 300, 302, 405, 409, 409, 412, 517, 518, 526, 530, 534, 542, 544, 546, 548, 550, 552, 562], "q = (0, 0, 1/2)": [33, 33, 39, 39, 40, 40, 64, 64, 77, 77, 81, 81, 86, 86, 88, 88, 95, 95, 98, 98, 100, 100, 110, 110, 127, 127, 131, 131, 136, 136, 139, 139, 146, 146, 152, 152, 158, 158, 167, 167, 173, 173, 194, 194, 195, 195, 209, 209, 210, 210, 225, 225, 239, 239, 249, 249, 255, 255, 268, 268, 277, 277, 289, 289, 294, 294, 298, 298, 406, 406, 411, 411, 518, 518, 529, 529, 537, 537, 539, 539, 548, 548, 575, 575], "q = (1, 0, 1/2)": [35, 35, 50, 50, 60, 60, 61, 61, 70, 70, 77, 77, 83, 83, 88, 88, 98, 98, 100, 100, 101, 101, 111, 111, 126, 126, 132, 132, 137, 137, 140, 140, 145, 145, 149, 149, 164, 164, 168, 168, 180, 180, 184, 184, 193, 193, 203, 203, 207, 207, 223, 223, 234, 234, 252, 252, 264, 264, 266, 266, 277, 277, 288, 288, 295, 295, 299, 299, 406, 406, 411, 411, 518, 518, 529, 529, 537, 537, 541, 541, 554, 554, 558, 558], "q = (1/2, 1/2, 0)": [36, 39, 46, 48, 55, 64, 67, 67, 72, 72, 73, 77, 78, 79, 81, 81, 88, 93, 99, 104, 105, 108, 111, 115, 122, 126, 133, 136, 137, 138, 140, 143, 147, 148, 150, 153, 161, 162, 168, 170, 175, 179, 185, 191, 194, 199, 204, 204, 206, 212, 223, 223, 230, 232, 246, 252, 259, 262, 262, 275, 276, 278, 285, 289, 291, 293, 296, 297, 406, 407, 410, 411, 520, 521, 528, 530, 531, 533, 544, 545, 551, 552, 557, 561], "q = (1/2, 1/2, 1/2)": [36, 37, 49, 55, 58, 58, 62, 63, 67, 69, 70, 74, 79, 83, 83, 86, 88, 92, 98, 105, 111, 112, 114, 118, 128, 128, 130, 134, 137, 139, 139, 142, 145, 148, 150, 152, 156, 163, 165, 169, 175, 176, 185, 190, 191, 199, 203, 207, 212, 214, 218, 220, 234, 236, 243, 253, 256, 260, 263, 272, 274, 286, 286, 290, 294, 295, 296, 298, 407, 408, 409, 410, 521, 524, 526, 527, 535, 538, 538, 539, 552, 554, 560, 564]}, "dispersion_cm-1": {"(ζ, 0, 0)": {"ζ = 0": [0, 0, 0, 40, 43, 55, 57, 63, 67, 73, 80, 81, 82, 86, 91, 92, 93, 98, 100, 102, 104, 108, 113, 117, 121, 126, 131, 131, 134, 135, 137, 144, 145, 149, 155, 155, 157, 164, 168, 171, 175, 175, 184, 185, 197, 203, 203, 205, 211, 212, 212, 233, 240, 242, 244, 247, 255, 258, 271, 277, 278, 283, 284, 284, 285, 289, 299, 302, 406, 408, 408, 413, 517, 518, 527, 531, 533, 539, 542, 547, 547, 548, 551, 571], "ζ = 1/2*": [19, 27, 37, 41, 44, 53, 63, 64, 66, 72, 77, 78, 85, 85, 88, 91, 94, 99, 99, 104, 104, 107, 114, 118, 120, 128, 128, 132, 133, 135, 138, 142, 146, 150, 152, 152, 155, 167, 169, 172, 176, 179, 183, 185, 197, 201, 202, 203, 206, 211, 213, 232, 236, 238, 247, 252, 255, 260, 272, 273, 277, 282, 284, 285, 287, 290, 299, 302, 405, 408, 409, 413, 518, 518, 527, 530, 533, 541, 543, 546, 548, 549, 550, 567], "ζ = 1": [32, 35, 38, 43, 47, 58, 66, 68, 68, 77, 79, 79, 80, 81, 87, 87, 96, 99, 99, 104, 105, 107, 111, 114, 119, 127, 131, 132, 132, 134, 140, 144, 145, 148, 149, 152, 156, 166, 169, 175, 181, 181, 185, 187, 191, 194, 201, 202, 203, 211, 214, 232, 233, 237, 249, 249, 264, 265, 266, 268, 276, 283, 285, 286, 287, 292, 300, 302, 405, 409, 409, 412, 517, 518, 526, 530, 534, 542, 544, 546, 548, 550, 552, 562]}, "(0, ζ, 0)": {"ζ = 0": [0, 0, 0, 40, 43, 55, 57, 63, 67, 76, 80, 82, 82, 83, 86, 92, 93, 100, 100, 102, 104, 109, 113, 117, 121, 126, 131, 131, 135, 137, 139, 144, 144, 149, 152, 155, 157, 163, 169, 171, 172, 182, 184, 185, 199, 203, 203, 205, 211, 212, 212, 232, 240, 240, 242, 250, 257, 263, 266, 271, 277, 278, 284, 285, 286, 289, 299, 302, 406, 408, 408, 414, 517, 524, 526, 531, 532, 533, 542, 547, 548, 550, 554, 574], "ζ = 1/2*": [35, 38, 47, 52, 53, 64, 64, 68, 70, 72, 74, 76, 78, 80, 83, 84, 85, 91, 97, 104, 108, 109, 109, 118, 123, 127, 131, 133, 137, 137, 141, 145, 145, 148, 149, 156, 160, 161, 168, 170, 176, 178, 186, 188, 197, 199, 202, 204, 206, 212, 223, 224, 228, 234, 247, 248, 259, 263, 265, 270, 278, 280, 285, 289, 291, 293, 294, 298, 406, 407, 410, 412, 520, 521, 528, 530, 531, 534, 543, 546, 549, 555, 556, 562], "ζ = 1": [32, 35, 38, 43, 47, 58, 66, 68, 68, 77, 79, 79, 80, 81, 87, 87, 96, 99, 99, 104, 105, 107, 111, 114, 119, 127, 131, 132, 132, 134, 140, 144, 145, 148, 149, 152, 156, 166, 169, 175, 181, 181, 185, 187, 191, 194, 201, 202, 203, 211, 214, 232, 233, 237, 249, 249, 264, 265, 266, 268, 276, 283, 285, 286, 287, 292, 300, 302, 405, 409, 409, 412, 517, 518, 526, 530, 534, 542, 544, 546, 548, 550, 552, 562]}, "(0, 0, ζ)": {"ζ = 0": [0, 0, 0, 40, 43, 55, 57, 67, 67, 73, 80, 81, 82, 83, 86, 92, 93, 98, 100, 102, 104, 108, 114, 117, 121, 126, 131, 132, 134, 137, 137, 144, 149, 151, 155, 155, 156, 157, 168, 171, 174, 175, 184, 185, 197, 203, 205, 211, 212, 212, 216, 232, 240, 242, 243, 247, 255, 257, 266, 271, 277, 278, 284, 284, 289, 299, 301, 302, 406, 408, 408, 413, 517, 518, 530, 531, 533, 535, 539, 542, 547, 548, 571, 578], "ζ = 1/4*": [15, 21, 33, 40, 47, 49, 51, 67, 69, 76, 80, 82, 83, 84, 88, 90, 95, 99, 99, 102, 102, 106, 111, 113, 121, 128, 128, 133, 136, 137, 138, 145, 145, 147, 150, 155, 156, 162, 164, 170, 172, 176, 188, 188, 199, 202, 204, 209, 211, 215, 217, 230, 239, 241, 246, 248, 255, 256, 266, 272, 274, 279, 284, 289, 290, 297, 300, 300, 405, 407, 409, 413, 518, 518, 529, 530, 535, 536, 539, 541, 547, 547, 572, 577], "ζ = 1/2": [33, 33, 39, 39, 40, 40, 64, 64, 77, 77, 81, 81, 86, 86, 88, 88, 95, 95, 98, 98, 100, 100, 110, 110, 127, 127, 131, 131, 136, 136, 139, 139, 146, 146, 152, 152, 158, 158, 167, 167, 173, 173, 194, 194, 195, 195, 209, 209, 210, 210, 225, 225, 239, 239, 249, 249, 255, 255, 268, 268, 277, 277, 289, 289, 294, 294, 298, 298, 406, 406, 411, 411, 518, 518, 529, 529, 537, 537, 539, 539, 548, 548, 575, 575]}}, "density_of_states": {"bin_width_cm-1": 40, "percent_of_modes": [3, 12, 14, 15, 11, 10, 9, 8, 0, 0, 5, 0, 1, 11, 2]}, "mean_frequency_cm-1": 226, "mean_frequency_by_element_cm-1": {"Pr": 101, "Si": 403, "S": 249, "I": 70}, "debye_temperature_of_the_mean_frequency_K": 434, "widest_gap_cm-1": 103, "branch_groups": [{"branches": 68, "range_cm-1": [0, 302], "kinetic_energy_percent": {"S": 58, "Pr": 26}}, {"branches": 4, "range_cm-1": [405, 414], "kinetic_energy_percent": {"S": 99}}, {"branches": 12, "range_cm-1": [517, 578], "kinetic_energy_percent": {"Si": 62, "S": 38}}], "zero_point_energy_meV_per_atom": 42.1, "vibrational_free_energy_meV_per_atom": {"50 K": 41, "100 K": 38, "200 K": 20, "298 K": -7, "600 K": -130, "1000 K": -351}, "vibrational_entropy_J_per_K_mol_atoms": {"50 K": 3.8, "100 K": 10.6, "200 K": 22.1, "298 K": 30.5, "600 K": 46.7, "1000 K": 59.2}, "isochoric_heat_capacity_J_per_K_mol_atoms": {"50 K": 6.6, "100 K": 13.4, "200 K": 19.5, "298 K": 22.0, "600 K": 24.1, "1000 K": 24.6}, "isochoric_specific_heat_at_298_K_J_per_g_K": 0.357, "mean_on_site_force_constant_N_per_m": {"Pr": 105, "Si": 322, "S": 146, "I": 45}, "rms_displacement_along_one_axis_at_298_K_Å": {"Pr": 0.097, "Si": 0.089, "S": 0.101, "I": 0.143}, "rms_displacement_along_one_axis_at_0_K_Å": {"Pr": 0.038, "Si": 0.048, "S": 0.053, "I": 0.048}, "rms_displacement_by_axis_at_298_K_Å": {"Pr": {"a": 0.096, "b": 0.095, "c": 0.099}, "Si": {"a": 0.093, "b": 0.091, "c": 0.083}, "S": {"a": 0.1, "b": 0.101, "c": 0.101}, "I": {"a": 0.109, "b": 0.103, "c": 0.192}}}, "ground_state": {"method": "r²SCAN", "program": "our DFT code", "energy_above_hull_meV_per_atom": 0, "magnetic_order_without_4f_moments": "none"}, "notes_on_the_results": {"notes": ["The zone's boundary is listed only where a wave doubles the cell. The softest mode there has 53% of its kinetic energy on Pr and 38% on S, and moves the atoms mostly along c."]}, "run_times": {"this_property": ["Our DFT code, r²SCAN single point, 194 runs: from 12 s (28 atoms, 32 k-points) to 73 s (56 atoms, 16 k-points) on 16 vCPUs, summing to 2.2 h.", "Our DFT code, r²SCAN DFPT permittivity and Born charges with their ground state (28 atoms, 18 k-points, 144-point k-mesh for the field's response in a reduced basis): 12 min on 16 vCPUs (AMD EPYC).", "phonopy, phonon spectrum and thermal properties from given force constants (28 atoms): 9 s on 4 vCPUs (AMD EPYC).", "phonopy, phonon density of states from given force constants (28 atoms): 4 s on 4 vCPUs (AMD EPYC).", "phonopy, phonon dispersion from given force constants (28 atoms): 2 s on 4 vCPUs (AMD EPYC).", "Together these used 38 vCPU-hours."]}}